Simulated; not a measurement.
{"formula": "KSn2Br5", "space_group": "I4/mcm", "property": "infrared spectrum", "method": {"name": "r²SCAN+rVV10, from the harmonic vibrations at Γ and the Born charges, with the response to a field in r²SCAN", "program": "dft", "known_error": "In our tests of r²SCAN on 200 measured infrared and Raman lines of 41 crystals, half of the frequencies were within 1.6% and nine in ten within 7%, soft ones worst, but no intensity was compared with a measurement."}, "notes": ["By symmetry, the optical modes are 3A1g + 2B1g + 3B2g + 5Eg, seen in Raman spectra alone; 4A2u + 7Eu, seen in infrared spectra alone; and 2A1u + 3A2g + 3B1u + B2u, seen in neither.", "Only a few kinds of bond are examined in naming a mode's motion, so it may also stretch others.", "The lines are at their harmonic, transverse frequencies. Stability away from Γ wasn't calculated. Intensities are areas, averaged over directions and for a mole of the formula as it's written. A relative one has the largest as 100, and is null where symmetry forbids the line. Brackets give the direction of the field that is absorbed. Only the main shares of the kinetic energy are given.", "The values leave out spin–orbit coupling.", "The remaining notes are on the crystal's structure and ground state.", "The gap of a halide in r²SCAN+rVV10 is typically 25 to 35% too narrow, by our tests."], "caution": "Some of these results are doubtful; see the notes after them.", "values": {"infrared_active_lines": 11, "strongest_line_cm-1": 17, "its_intensity_km_per_mol": 730, "total_intensity_km_per_mol": 1347, "highest_polar_longitudinal_frequency_cm-1": 187, "lines": [{"frequency_cm-1": 17, "symmetry": "Eu (⊥ c)", "relative_intensity": 100, "raman_active": false, "kinetic_energy": "Sn 62%, Br 37%", "motion": "stretches Sn–Br"}, {"frequency_cm-1": 37, "symmetry": "A1u", "relative_intensity": null, "raman_active": false, "kinetic_energy": "Br 100%"}, {"frequency_cm-1": 38, "symmetry": "B1u", "relative_intensity": null, "raman_active": false, "kinetic_energy": "Sn 65%, Br 35%"}, {"frequency_cm-1": 44, "symmetry": "Eg", "relative_intensity": null, "raman_active": true, "kinetic_energy": "Sn 65%, Br 25%"}, {"frequency_cm-1": 48, "symmetry": "B1g", "relative_intensity": null, "raman_active": true, "kinetic_energy": "Sn 97%", "motion": "stretches Sn–Br"}, {"frequency_cm-1": 49, "symmetry": "Eu (⊥ c)", "relative_intensity": 1, "raman_active": false, "kinetic_energy": "Sn 48%, Br 45%"}, {"frequency_cm-1": 53, "symmetry": "B1u", "relative_intensity": null, "raman_active": false, "kinetic_energy": "Br 79%, Sn 21%"}, {"frequency_cm-1": 56, "symmetry": "A1g", "relative_intensity": null, "raman_active": true, "kinetic_energy": "Sn 63%, Br 37%"}, {"frequency_cm-1": 59, "symmetry": "A2g", "relative_intensity": null, "raman_active": false, "kinetic_energy": "Br 60%, Sn 20%, K 20%"}, {"frequency_cm-1": 65, "symmetry": "Eg", "relative_intensity": null, "raman_active": true, "kinetic_energy": "Br 84%"}, {"frequency_cm-1": 71, "symmetry": "A2u (∥ c)", "relative_intensity": 3, "raman_active": false, "kinetic_energy": "Br 97%"}, {"frequency_cm-1": 73, "symmetry": "Eu (⊥ c)", "relative_intensity": 2, "raman_active": false, "kinetic_energy": "Br 86%"}, {"frequency_cm-1": 74, "symmetry": "B2u", "relative_intensity": null, "raman_active": false, "kinetic_energy": "Br 100%"}, {"frequency_cm-1": 77, "symmetry": "B2g", "relative_intensity": null, "raman_active": true, "kinetic_energy": "Sn 54%, Br 46%"}, {"frequency_cm-1": 77, "symmetry": "B1g", "relative_intensity": null, "raman_active": true, "kinetic_energy": "Br 97%"}, {"frequency_cm-1": 78, "symmetry": "Eg", "relative_intensity": null, "raman_active": true, "kinetic_energy": "Br 100%"}, {"frequency_cm-1": 86, "symmetry": "Eu (⊥ c)", "relative_intensity": 21, "raman_active": false, "kinetic_energy": "K 78%, Br 17%"}, {"frequency_cm-1": 86, "symmetry": "A2u (∥ c)", "relative_intensity": 8, "raman_active": false, "kinetic_energy": "Br 73%"}, {"frequency_cm-1": 87, "symmetry": "A1g", "relative_intensity": null, "raman_active": true, "kinetic_energy": "Br 78%, Sn 22%"}, {"frequency_cm-1": 89, "symmetry": "A2u (∥ c)", "relative_intensity": 8, "raman_active": false, "kinetic_energy": "K 76%, Br 20%"}, {"frequency_cm-1": 90, "symmetry": "A2g", "relative_intensity": null, "raman_active": false, "kinetic_energy": "K 69%, Br 30%"}, {"frequency_cm-1": 92, "symmetry": "B2g", "relative_intensity": null, "raman_active": true, "kinetic_energy": "Br 100%"}, {"frequency_cm-1": 93, "symmetry": "Eg", "relative_intensity": null, "raman_active": true, "kinetic_energy": "K 71%, Br 27%"}, {"frequency_cm-1": 100, "symmetry": "Eu (⊥ c)", "relative_intensity": 2, "raman_active": false, "kinetic_energy": "Br 88%", "motion": "stretches Sn–Br"}, {"frequency_cm-1": 105, "symmetry": "A1u", "relative_intensity": null, "raman_active": false, "kinetic_energy": "Br 100%"}, {"frequency_cm-1": 117, "symmetry": "A2g", "relative_intensity": null, "raman_active": false, "kinetic_energy": "Sn 78%", "motion": "stretches Sn–Br"}, {"frequency_cm-1": 124, "symmetry": "Eu (⊥ c)", "relative_intensity": 5, "raman_active": false, "kinetic_energy": "Br 88%", "motion": "stretches Sn–Br"}, {"frequency_cm-1": 131, "symmetry": "B1u", "relative_intensity": null, "raman_active": false, "kinetic_energy": "Br 86%", "motion": "stretches Sn–Br"}, {"frequency_cm-1": 143, "symmetry": "Eg", "relative_intensity": null, "raman_active": true, "kinetic_energy": "Br 64%, Sn 32%", "motion": "stretches Sn–Br"}, {"frequency_cm-1": 148, "symmetry": "A1g", "relative_intensity": null, "raman_active": true, "kinetic_energy": "Br 84%, Sn 16%", "motion": "stretches Sn–Br"}, {"frequency_cm-1": 151, "symmetry": "Eu (⊥ c)", "relative_intensity": 19, "raman_active": false, "kinetic_energy": "Br 79%, Sn 21%", "motion": "stretches Sn–Br"}, {"frequency_cm-1": 164, "symmetry": "A2u (∥ c)", "relative_intensity": 16, "raman_active": false, "kinetic_energy": "Br 52%, Sn 45%", "motion": "stretches Sn–Br"}, {"frequency_cm-1": 178, "symmetry": "B2g", "relative_intensity": null, "raman_active": true, "kinetic_energy": "Br 54%, Sn 46%", "motion": "stretches Sn–Br"}]}, "structure": {"cell": {"a": 8.284, "c": 14.345}, "sites": [["K", "4a", 0, 0, 0.25], ["Sn", "8h", 0.1746, 0.6746, 0], ["Br", "4c", 0, 0, 0], ["Br", "16l", 0.162, 0.662, 0.3609]], "relaxed_in": "r²SCAN+rVV10", "starting_structure": "a calculated one from the Materials Project"}, "ground_state": {"method": "r²SCAN+rVV10", "program": "dft", "energy_above_hull_meV_per_atom": 0, "magnetic_order": "none"}, "notes_on_the_results": {"notes": ["The Born charges, as means over directions and each element's atoms, are 1.36 for K, 3.45 for Sn and −1.65 for Br. A line's dipole needn't follow from the mean Born charges, since their principal values run from 2.25 to 4.27 for Sn and from −3.03 to −0.47 for Br.", "The polar mode at 17 cm⁻¹ is so soft that a small error in the forces would move it far.", "The lowest vibration at Γ, at 17 cm⁻¹, is too near zero to tell whether the crystal would distort."]}, "run_times": {"this_property": ["r²SCAN+rVV10 finite-difference Γ-point phonons with their ground state (16 atoms, 32 k-points): 42 s on 16 vCPUs (AMD EPYC).", "r²SCAN DFPT permittivity and Born charges with their ground state (16 atoms, 32 k-points, further k-points of its own for the field's response): 17 s on 16 vCPUs (AMD EPYC).", "Together these used 16 vCPU-minutes."]}}